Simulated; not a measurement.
{"formula": "BaPt4Ge12", "space_group": "Im-3", "property": "shifts of the vibrations at Γ with pressure", "method": {"name": "harmonic modes at Γ, from force constants by perturbation theory in r²SCAN, in cells with 2% less and more volume, with the shape and atoms relaxed", "program": "The DFT code, with our own scripts for the modes and their slopes", "known_error": "In our only test on a metal, Sb, the slope was nearly twice the measured one, while in 14 insulators without moments, half of 62 measured slopes, all under 10 cm⁻¹ per GPa, were met within 0.4."}, "notes": ["A Grüneisen parameter is −d ln ν/d ln V, and a slope is that times the frequency over the bulk modulus, both at zero pressure and 0 K.", "In our tests, two codes' Grüneisen parameters differed by up to 0.15 for lines above 170 cm⁻¹, and mostly by up to 0.4 for those from 90 to 150, and none under 90 was compared. For a line near 90 cm⁻¹ that pressure softens fast, they were −5.9 and −4.4.", "In our tests on 20 non-magnetic metals in r²SCAN, 1.5 times the k-points along each axis changed the highest line's Grüneisen parameter by 3% or less in 18, and by 10 and 14% in the other two.", "The k-points can move a metal's low modes far: in our tests a denser mesh raised one by half in one metal, and made a large imaginary one real in another.", "The values leave out spin–orbit coupling."], "caution": "Some of these results are doubtful; see the notes after them.", "structure": {"cell": {"a": 8.717}, "sites": [["Ba", "2a", 0, 0, 0], ["Pt", "8c", 0.25, 0.25, 0.25], ["Ge", "24g", 0, 0.1518, 0.3566]], "relaxed_in": "r²SCAN", "starting_structure": "a calculated one from the Materials Project"}, "values": {"highest_mode_slope_cm-1_per_GPa": 3.6, "highest_mode_gruneisen_parameter": 1.73, "least_gruneisen_parameter_of_modes_from_50_cm-1": 0.0, "modes": [{"frequency_cm-1": 65, "symmetry": "Au", "allowed_in": "neither Raman nor infrared", "gruneisen_parameter": 0.0, "slope_cm-1_per_GPa": 0.0, "kinetic_energy_and_motion": "Pt 79%, Ge 21%"}, {"frequency_cm-1": 72, "symmetry": "Tu", "allowed_in": "infrared", "gruneisen_parameter": 0.4, "slope_cm-1_per_GPa": 0.3, "kinetic_energy_and_motion": "Ge 62%, Pt 22%, Ba 17%"}, {"frequency_cm-1": 81, "symmetry": "Tu", "allowed_in": "infrared", "gruneisen_parameter": 0.7, "slope_cm-1_per_GPa": 0.5, "kinetic_energy_and_motion": "Ge 41%, Pt 37%, Ba 21%"}, {"frequency_cm-1": 92, "symmetry": "Eu", "allowed_in": "neither Raman nor infrared", "gruneisen_parameter": 0.4, "slope_cm-1_per_GPa": 0.3, "kinetic_energy_and_motion": "Pt 76%, Ge 24%"}, {"frequency_cm-1": 94, "symmetry": "Tg", "allowed_in": "Raman", "gruneisen_parameter": 0.5, "slope_cm-1_per_GPa": 0.4, "kinetic_energy_and_motion": "Ge 100%"}, {"frequency_cm-1": 101, "symmetry": "Tu", "allowed_in": "infrared", "gruneisen_parameter": 1.8, "slope_cm-1_per_GPa": 1.7, "kinetic_energy_and_motion": "Pt 50%, Ge 26%, Ba 25%"}, {"frequency_cm-1": 116, "symmetry": "Tg", "allowed_in": "Raman", "gruneisen_parameter": 1.5, "slope_cm-1_per_GPa": 1.6, "kinetic_energy_and_motion": "Ge 100%"}, {"frequency_cm-1": 125, "symmetry": "Tu", "allowed_in": "infrared", "gruneisen_parameter": 2.3, "slope_cm-1_per_GPa": 2.7, "kinetic_energy_and_motion": "Pt 66%, Ge 34%"}, {"frequency_cm-1": 136, "symmetry": "Eg", "allowed_in": "Raman", "gruneisen_parameter": 3.5, "slope_cm-1_per_GPa": 4.3, "kinetic_energy_and_motion": "Ge 100%; stretches Ge–Ge"}, {"frequency_cm-1": 137, "symmetry": "Tu", "allowed_in": "infrared", "gruneisen_parameter": 2.2, "slope_cm-1_per_GPa": 2.8, "kinetic_energy_and_motion": "Ge 67%, Ba 28%"}, {"frequency_cm-1": 152, "symmetry": "Ag", "allowed_in": "Raman", "gruneisen_parameter": 2.8, "slope_cm-1_per_GPa": 3.8, "kinetic_energy_and_motion": "Ge 100%; stretches Ge–Ge"}, {"frequency_cm-1": 162, "symmetry": "Tu", "allowed_in": "infrared", "gruneisen_parameter": 2.8, "slope_cm-1_per_GPa": 4.1, "kinetic_energy_and_motion": "Ge 61%, Pt 38%; stretches Pt–Ge"}, {"frequency_cm-1": 171, "symmetry": "Tg", "allowed_in": "Raman", "gruneisen_parameter": 2.12, "slope_cm-1_per_GPa": 3.3, "kinetic_energy_and_motion": "Ge 100%; stretches Pt–Ge"}, {"frequency_cm-1": 187, "symmetry": "Au", "allowed_in": "neither Raman nor infrared", "gruneisen_parameter": 2.08, "slope_cm-1_per_GPa": 3.6, "kinetic_energy_and_motion": "Ge 79%, Pt 21%; stretches Pt–Ge"}, {"frequency_cm-1": 193, "symmetry": "Tg", "allowed_in": "Raman", "gruneisen_parameter": 1.83, "slope_cm-1_per_GPa": 3.2, "kinetic_energy_and_motion": "Ge 100%; stretches Pt–Ge"}, {"frequency_cm-1": 199, "symmetry": "Tu", "allowed_in": "infrared", "gruneisen_parameter": 2.45, "slope_cm-1_per_GPa": 4.5, "kinetic_energy_and_motion": "Ge 67%, Pt 33%; stretches Pt–Ge"}, {"frequency_cm-1": 206, "symmetry": "Eu", "allowed_in": "neither Raman nor infrared", "gruneisen_parameter": 2.05, "slope_cm-1_per_GPa": 3.9, "kinetic_energy_and_motion": "Ge 76%, Pt 24%; stretches Pt–Ge"}, {"frequency_cm-1": 216, "symmetry": "Eg", "allowed_in": "Raman", "gruneisen_parameter": 1.79, "slope_cm-1_per_GPa": 3.5, "kinetic_energy_and_motion": "Ge 100%; stretches Ge–Ge"}, {"frequency_cm-1": 221, "symmetry": "Tu", "allowed_in": "infrared", "gruneisen_parameter": 1.6, "slope_cm-1_per_GPa": 3.2, "kinetic_energy_and_motion": "Ge 95%; stretches Ge–Ge"}, {"frequency_cm-1": 229, "symmetry": "Ag", "allowed_in": "Raman", "gruneisen_parameter": 1.73, "slope_cm-1_per_GPa": 3.6, "kinetic_energy_and_motion": "Ge 100%; stretches Ge–Ge"}], "bulk_modulus_GPa": 109}, "ground_state": {"method": "r²SCAN", "program": "dft", "energy_above_hull_meV_per_atom": 11, "magnetic_order": "none"}, "notes_on_the_results": {"notes": ["If it's really a metal, free electrons largely hide the infrared lines.", "A separate calculation of its harmonic spectrum, by frozen waves, found no imaginary mode at its own wavevectors."]}, "run_times": {"this_property": ["r²SCAN relaxation in a fixed cell, 3 runs (17 atoms, 256 k-points): from 14 s (3 steps) to 20 s (4 steps) on 16 vCPUs (AMD EPYC), summing to 49 s.", "r²SCAN DFPT Γ-point phonons with their ground state, 3 runs (17 atoms, 256 k-points): 26 to 29 min each on 16 vCPUs (AMD EPYC), summing to 82 min.", "Together these used 22 vCPU-hours."]}}